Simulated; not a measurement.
{"formula": "CeFe2GeO6", "space_group": "C2/m", "property": "electric field gradients and quadrupole couplings", "method": {"name": "r²SCAN+U (U = 1 eV on Ce and 2.5 eV on Fe)", "program": "dft", "known_error": "In our tests on 74 crystals, none a known magnet or with a U, 83 quadrupole couplings lay typically 10% from the measured ones, but small ones can be far off, and in four salts with nearly degenerate d orbitals Fe's Mössbauer splittings were mostly 1.6 to 3 times too large."}, "notes": ["The gradients are for atoms at rest. Vzz is the tensor's principal value of largest size. A coupling is the size of eQVzz/h, for the isotope's tabulated quadrupole moment Q (Stone, IAEA, INDC(NDS)-0833, 2021). A site's number counts its element's sites in the structure's order.", "Spin–orbit coupling is left out, which can move the gradients at and beside Ce. In our tests it moved some heavy elements' by next to nothing, and Bi's in Bi₂Se₃ by over half.", "The gradients are those of the magnetic state, whose order, uneven filling of the orbitals or slight distortion can give a site a gradient or an asymmetry that the structure's symmetry forbids. Where it makes a site's atoms differ, the largest is given. An NQR line leaves out the hyperfine field of that order, which would split it.", "The remaining notes are on the crystal's structure and ground state.", "In our tests on oxides, the gap in r²SCAN with a U missed measured ones by 0.5 eV on average, and was about as often too wide as too narrow.", "r²SCAN+U can choose the wrong magnetic order, or give one to a crystal that really has none."], "caution": "Some of these results are doubtful; see the notes after them.", "values": {"sites": {"Ce": {"Vzz_1e21_V_per_m2": null}, "Fe": {"Vzz_1e21_V_per_m2": 13.7, "asymmetry": 0.23}, "Ge": {"Vzz_1e21_V_per_m2": 5.84, "asymmetry": 0.03, "isotope": "73Ge", "quadrupole_coupling_size_MHz": 27.7, "highest_NQR_line_MHz": 4.61}, "O1": {"Vzz_1e21_V_per_m2": 6.3, "asymmetry": 0.82, "Vzz_axis": "towards a neighbouring Ge", "isotope": "17O", "quadrupole_coupling_size_MHz": 3.9, "highest_NQR_line_MHz": 1.06}, "O2": {"Vzz_1e21_V_per_m2": 5.15, "asymmetry": 0.86, "Vzz_axis": "towards a neighbouring Ge", "isotope": "17O", "quadrupole_coupling_size_MHz": 3.19, "highest_NQR_line_MHz": 0.863}}}, "structure": {"cell": {"a": 9.33, "b": 5.679, "c": 5.223, "beta": 122.71}, "sites": [["Ce", "2a", 0, 0, 0], ["Fe", "4i", 0.2586, 0, 0.7188], ["Ge", "2d", 0, 0.5, 0.5], ["O", "4i", 0.2767, 0, 0.1064], ["O", "8j", 0.0857, 0.2695, 0.361]], "relaxed_in": "r²SCAN+U (U = 1 eV on Ce and 2.5 eV on Fe)", "starting_structure": "a calculated one from the Alexandria database"}, "ground_state": {"method": "r²SCAN+U", "program": "dft", "energy_above_hull_meV_per_atom": 216, "magnetic_order": "antiferromagnetic"}, "notes_on_the_results": {"notes": ["In 10²¹ V/m², Vzz comes out as +9.71 (asymmetry 0.09) at Ce. That isn't given as a value, since the f shell may be partly filled, and this calculation can't be relied on for which of its orbitals are filled.", "By Löwdin's projections, O1's p orbital along the axis of Vzz holds 1.59 electrons, and the two across it 1.73 each on average; O2's p orbital along the axis of Vzz holds 1.57 electrons, and the two across it 1.73 each on average. These counts move charge from anions to cations, so they compare only between sites with like neighbours, and to about 0.03 electron. In our tests an imbalance of under 0.2 electron followed the gradient poorly.", "Where the asymmetry is near 1, Vzz's sign and axis say little.", "The remaining notes are on the crystal's structure and ground state.", "The electrons with a U may settle in several states, and this is the lowest that a search found in this cell."]}, "run_times": {"this_property": ["r²SCAN+U single point with electric field gradients (20 atoms, 168 k-points, spin-polarised): 55 s on 16 vCPUs (Intel Xeon).", "r²SCAN+U single point (20 atoms, 168 k-points, spin-polarised): 60 s on 16 vCPUs (Intel Xeon).", "Together these used 31 vCPU-minutes."]}}